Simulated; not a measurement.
{"film": "amorphous In–Sn–Zn oxide (In:Sn:Zn = 3:1:2)", "defect": "one added H", "series": "Added H atoms in amorphous In–Sn–Zn oxide (In:Sn:Zn = 3:1:2), from site to site", "method": "Plane-wave PAW DFT in our DFT code, at the one k-point (¼, ¼, ¼) and at the film's own fixed lattice. r²SCAN found the structures, with the middle of a smooth cutoff at 330 eV in the searches and then at 540 eV. HSE06, DD-PBE0 and HISS are single points at those structures, at 510 eV. DD-PBE0 has 1/ε∞ = 0.251 of exact exchange, by the film's calculated ε∞, and HISS is a double range-separated hybrid. An even number of electrons was relaxed without spin, and then tested for a lower magnetic state in r²SCAN, but in the hybrids only at saddles with a narrow gap. \"HSE06, relaxed\" is no single point, but has each structure converged again in HSE06. At each charge DFT relaxed starting structures about the site, and for a full shell that stayed there a learned potential proposed more. The lowest form at the site was taken, which needn't be the lowest in the cell. Where hops were searched, it then settled, step by step, into any lower minimum that it reaches with its electrons kept, either over less than 0.2 eV or, if that minimum is no hop away, by a way no higher than its lowest hop. Values are for the settled form unless they say otherwise. H was searched throughout one sphere, of radius 3.5 Å about an O, so its forms lie at different places. At +1 it's a hydroxyl. At −1 it was searched as H⁻ on metal, and separately as a hydroxyl beside two electrons that metals trap within 4.2 Å of the H, and a level takes the lower of those in each method unless it says otherwise. That second search mostly began by drawing two metals together as the O between them made way, or by making room for a lone pair on any Sn, Sb or Ge. It had no learned potential, hops or settling, so how fast its form arises is unknown, and charge 0 wasn't started from it. A formation energy has the Fermi level at the conduction edge, counts O from ½O₂ and H from ½H₂ at rest, and has Kumagai and Oba's correction for a charge's images. A level (q/q′) is the Fermi level at which those charges tie. Levels are counted from the same method's conduction edge in the perfect cell, with its atoms at rest, so a negative one is in the gap and a positive one in the band. That edge is at Γ, from a 2×2×2 mesh. Electrons that spread over more than a quarter of the atoms are the band's, and give no value. Atoms' shares and charges, lengths and harmonic wavenumbers are r²SCAN's. A free energy adds the ideal gas and three modes for each atom that comes or goes, and no other change in the film's vibrations or edges. To see whether the glass itself had relaxed, each full shell's form was undone, with any missing O put back in the best of up to 25 holes. A form one hop away wasn't, and may include such a gain. It's the end of one of the lowest few hops, and others may end lower. A metal counts as bonded to O and to H within 2.65 and 2.45 Å for In, 2.6 and 2.35 Å for Sn and 2.5 and 2.25 Å for Zn. A bond to O is broken or made if it passes that by 0.15 Å on both sides. Coordinates are in Å from the O, the vacant site, the H or the middle of two H.", "film's_making": "The film is modelled by 6 cubic and periodic cells of 145 atoms, with no surface and no hydrogen of their own. They're fully oxidised (In at +3, Sn at +4, Zn at +2), so no cation dopes them, and they have no carriers. A learned potential cooled each from a melt, at 30 K/ps from 1,900 to 700 K, at no pressure. Its cations began mixed at random, and cells so small can't show whether they would separate. r²SCAN relaxed the cells to zero pressure, though a cube keeps a shear stress, mostly of 1 to 2 GPa, and aged them: it put a vacancy (neutral, and +2) or a proton at each O, or a hydride beside each metal atom, relaxed, undid that and relaxed again, and kept forms that were over 0.04 eV lower with no O–O or metal–metal bond. A wider search can still find lower ones. A sputtered or ALD film isn't made so, and its structure may differ.", "known_errors": "A random sample of defects was repeated, across some tens of amorphous oxides of In or Sn with various other cations. At the same structures, 34 r²SCAN levels differed in VASP by 0.03 eV, and 70 formation energies by 0.05 (root mean squares; 2 and 4% of the gap). From each method's conduction edge, 136 levels lay on average 0.53 eV higher in r²SCAN than in the RPA with G₀W₀'s edge, and 0.38 higher in HSE06 (20 and 14% of G₀W₀'s gap). DD-PBE0's and HISS's differed from the RPA's by 2 and 4% of it (root mean squares), though their gaps are 19 and 23% wider. None of those was a one-electron level, or that of a hydroxyl's own search. At 16 sites in ten oxides with other cations than In, Ga and Zn, about 50% more starts were added to r²SCAN's search for a hydroxyl at −1. Fourteen kept their energy within 0.05 eV. One came out 0.09 eV higher, and one 0.74 lower, which lowers its level by about a third of r²SCAN's gap. The following tests are of the same methods in amorphous In–Ga–Zn oxides. At 34 sites r²SCAN's search was repeated with twice the effort and another seed. Of their 60 forms, 49 kept their energy within 0.05 eV. Seven came out lower, by up to 0.4 eV (about 30% of r²SCAN's gap), and four higher, by up to 0.75. Forms in five compositions were relaxed again in cells eight times as large, in r²SCAN at the lower cutoff and with no new search. Some bare vacancies then gave their electrons to the band, and fell by 0.4 to 1.5 eV (30% of r²SCAN's gap or more), so the small cell can hold forms that a film wouldn't. They were all three neutral ones whose filled level lay within 0.3 eV of the conduction edge, three of 13 from there to 0.7, and seven of nine at +1 within 0.6, but none of 13 deeper forms. With electrons kept at the defect, 39 levels moved by 0.05 eV (root mean square; 4% of that gap), and 81 formation energies by 0.06, but 20 others, in which more than five atoms move over 0.5 Å, by 0.18 (15%). Those tests were made before the hydroxyl was searched at −1. With about twice the starts its energy stayed within 0.05 eV at 17 of 24 sites, fell at six, by up to 0.3 eV (about 25% of r²SCAN's gap), and rose at one, by 0.4. A site then also starts from the whole cell's other minima, which lowered about one in eight, by a median of 0.3 eV and up to 1.2. Others may be missed by as much. In cells eight times as large, 20 forms with two electrons trapped beside one H were relaxed again too. Five of the nine whose filled level lay over r²SCAN's conduction edge or within 0.3 eV of it gave them to the band, but none of 11 deeper ones. With their electrons kept, their levels moved by 0.05 eV (root mean square; 3% of r²SCAN's gap). With the hydroxyl, 13 r²SCAN levels differed in VASP by 0.02 eV (2% of the gap), and 11 lay on average 0.57 eV over the RPA's, HSE06's 0.36 over, DD-PBE0's 0.04 under and HISS's 0.06 over (19, 12, 1 and 2% of G₀W₀'s gap). The correction for images puts its whole charge at the H, which by a model of two point charges lowers its level by about 0.02 eV.", "lab_check": "Nothing that this method gives for defects in this film has been checked against measurements. Against six measured amorphous oxides with Sn or Mg, HSE06's gaps were on average 31% too narrow, and HISS's and DD-PBE0's 12 and 15% off (root mean squares). What follows is of the same method in oxides of In, Ga and Zn alone. We found no measured thermodynamic level or formation energy of this defect in an amorphous film, so those and their trends with composition are unchecked. r²SCAN and HSE06 make H a shallow donor in crystalline ZnO, In₂O₃ and β-Ga₂O₃, as H or muonium is observed to be, while DD-PBE0 and HISS put its (+1/−1) level 0.3 eV under β-Ga₂O₃'s conduction edge. In dense amorphous InGaZnO₄ each method makes the lowest H⁺ stabler than the lowest H⁻ up to the conduction edge, in all eight cells, and in HSE06 no neutral atom was stable at any of 58 sites, as measured carriers and muons imply. A hydroxyl beside two trapped electrons, which was searched after that check, is stabler than the cell's lowest H⁺ at the edge in one of them in DD-PBE0 and HISS, and in none in r²SCAN or HSE06. With no bar set, H⁻'s filled level there (at the 50 or so sites where it stood out from the valence band) was on average 27% shallower in HSE06 than a measured state that grows with H but may be OH's, and 3 to 6% deeper in HISS and DD-PBE0. Five of hydrogen's harmonic wavenumbers in crystalline ZnO and In₂O₃ were 5.3% from measured ones in r²SCAN (root mean square, with the stretches' anharmonicity taken out), which just misses our bar of 5%. HSE06's gap of amorphous InGaZnO₄ is 21% under measured ones, and DD-PBE0's and HISS's are 8 to 9% over.", "cell": {"atoms": "In30 Sn10 Zn20 O85", "side_Å": 12.31, "film's_density_g/cm³": 6.55}, "site": "cell 6, site 104, an O that was chosen at random, apart from its cell's others", "cell's_gap_eV": {"r²SCAN": 0.92, "HSE06": 1.98, "DD-PBE0": 2.68, "HISS": 2.88, "HSE06, relaxed": 2.06}, "calculated_static_permittivity_in_the_correction": 14.7, "charges": [{"charge": "+1", "starting_structures": "56, of which 9 went to another place or bonding", "hydrogen_is": "a hydroxyl", "hydrogen": [{"nearest_O_Å": 0.988, "next_O_Å": 1.74, "between_those_O_Å": 2.61, "nearest_O's_metals": "Zn at 2.07 Å (5 O), Zn at 2.08 Å (4 O), In at 2.17 Å (6 O)", "Bader_charge_e": 0.6}], "from_the_chosen_site_Å": 2.72, "film's_change": {"furthest_move": "O by 0.51 Å", "move_over_0.5_Å": "1 O", "bonds_broken": "1 Zn–O"}, "atoms_within_3.5_Å_xyz": "H 0.00 0.00 0.00; O -0.27 0.00 -0.95; O 1.19 -0.57 1.14; Zn 1.37 -1.25 -1.11; Zn 0.29 1.95 -1.40; O -2.07 -0.27 1.32; Zn -0.29 -0.53 2.45; In -2.16 -1.04 -0.80; O 1.46 2.31 0.13; Sn 2.48 0.91 1.07; Zn -2.00 1.75 1.05; O 2.89 0.13 -1.07; O -1.23 2.83 -0.61; O -1.21 -2.88 -0.50; O -0.77 2.15 2.52; O 0.60 -1.93 -2.79; O 1.82 -2.97 -0.20", "H's_wavenumbers_cm⁻¹": [3270, 1063, 885], "formation_energy_eV": {"r²SCAN": -0.88, "HSE06": -0.75, "DD-PBE0": -0.45, "HISS": -0.42, "HSE06, relaxed": -0.71}, "of_which_the_images'_correction_in_r²SCAN_eV": 0.1, "a_lower_form_one_hop_away": {"hop": "the proton moves to another O", "barrier_in_r²SCAN_eV": 0.67, "formation_energy_eV": {"r²SCAN": -1.23, "HSE06": -1.09, "DD-PBE0": -0.79, "HISS": -0.76, "HSE06, relaxed": -1.04}}}, {"charge": "0", "searched_without": "any start from the hydroxyl beside trapped electrons, which with one electron may be a form too, and the lowest", "starting_structures": "2, of which 2 gave electrons to the conduction band", "no_form": "r²SCAN found none here, and the hybrids weren't tried."}, {"charge": "−1", "searched_as": "H⁻ on metal", "starting_structures": "45, of which 4 went to another place or bonding and 17 gave electrons to the conduction band", "hydrogen_is": "H on metal", "hydrogen": [{"nearest_O_Å": 2.435, "its_metals": "Sn at 1.75 Å (5 O), Zn at 2.03 Å (4 O)", "Bader_charge_e": -0.41}], "from_the_chosen_site_Å": 2.79, "film's_change": {"furthest_move": "O by 1.05 Å", "move_over_0.5_Å": "3 O and 2 Zn", "bonds_broken": "3 Zn–O", "bonds_made": "1 Zn–O"}, "atoms_within_3.5_Å_xyz": "H 0.00 0.00 0.00; Sn -1.39 -1.03 0.21; Zn 0.31 1.53 1.31; O -0.19 1.22 -2.10; O 1.97 1.47 0.22; O -0.03 -2.33 1.09; In 1.82 0.94 -1.78; Zn 1.54 -2.25 -0.19; O -2.63 0.33 -0.70; O 0.62 0.26 2.71; O -1.38 2.31 0.83; O -2.08 -0.30 2.06; O 1.79 -1.32 -1.94; O -1.28 -1.83 -1.96; Zn 3.00 0.23 1.36; In -1.51 2.67 -1.28; O 2.72 -1.70 1.28", "H's_wavenumbers_cm⁻¹": [1777, 798, 693], "highest_filled_Kohn–Sham_level_with_over_8%_on_H,_where_near_or_over_the_valence_edge_eV": {"r²SCAN": -0.89, "HSE06": -1.78, "DD-PBE0": -2.48, "HISS": -2.63, "HSE06, relaxed": -1.84}, "formation_energy_eV": {"r²SCAN": 1.25, "HSE06": 1.0, "DD-PBE0": 0.68, "HISS": 0.36, "HSE06, relaxed": 0.96}, "of_which_the_images'_correction_in_r²SCAN_eV": 0.1, "a_lower_form_one_hop_away": {"hop": "from H on metal to a hydroxyl", "barrier_in_r²SCAN_eV": 1.37, "formation_energy_eV": {"r²SCAN": 0.83, "HSE06": 0.56, "DD-PBE0": 0.24, "HISS": 0.12, "HSE06, relaxed": 0.5}}, "to_add_for_a_free_energy_eV": {"for its H, against 0.05 bar of H₂": {"100 °C": 0.32}}}, {"charge": "−1", "searched_as": "a hydroxyl beside two trapped electrons", "starting_structures": "111, of which 90 gave electrons to the conduction band, 5 went to another place or bonding and 1 trapped their charge elsewhere in the film", "hydrogen_is": "a hydroxyl", "hydrogen": [{"nearest_O_Å": 0.989, "next_O_Å": 1.81, "between_those_O_Å": 2.75, "nearest_O's_metals": "Zn at 1.97 Å (4 O), In at 2.18 Å (6 O), In at 2.40 Å (6 O)", "Bader_charge_e": 0.63}], "trapped_electrons": {"of_the_highest_filled_level": "Sn with 3 O has 22% (and gains 0.98 e), Zn with 3 O has 7% (and gains 0.18 e)", "closest_of_those_metals": "Sn–Zn at 2.68 Å, against 2.90 in the perfect film"}, "from_the_chosen_site_Å": 1.02, "film's_change": {"furthest_move": "O by 1.49 Å", "move_over_0.5_Å": "9 O, 1 Sn and 2 Zn", "bonds_broken": "2 In–O, 2 Sn–O and 6 Zn–O", "bonds_made": "3 In–O, 1 Sn–O and 3 Zn–O"}, "atoms_within_3.5_Å_xyz": "H 0.00 0.00 0.00; O -0.78 0.60 -0.14; O 1.43 -0.68 0.88; O 0.37 -1.78 -1.52; O 1.58 1.32 -1.40; Zn -2.15 -0.09 -1.38; In -1.43 1.27 1.83; O -1.43 -2.10 0.95; Zn 1.82 1.02 1.74; Sn 0.25 -1.94 2.02; In 0.21 2.73 -0.62; In 0.71 -0.01 -2.74; O 0.51 2.41 1.53; O -0.39 -0.26 3.02; Zn -1.22 -2.85 -0.99; Zn 3.03 -1.68 0.46", "H's_wavenumbers_cm⁻¹": [3253, 1088, 936], "trapped_electrons'_Kohn–Sham_level_eV": {"r²SCAN": -0.24, "HSE06": -0.87, "DD-PBE0": -1.55, "HISS": -1.48, "HSE06, relaxed": -0.98}, "formation_energy_eV": {"r²SCAN": 1.1, "HSE06": 0.84, "DD-PBE0": 0.52, "HISS": 0.31, "HSE06, relaxed": 0.79}, "of_which_the_images'_correction_in_r²SCAN_eV": 0.08, "relaxed_at_+1,_in_r²SCAN_at_the_lower_cutoff": {"over_the_form_given_at_+1_eV": 0.49, "film's_furthest_atom_from_its_first_place_Å": 2.02}}], "level_(+1/−1)_from_the_conduction_edge_eV": {"r²SCAN": 0.99, "HSE06": 0.8, "DD-PBE0": 0.48, "HISS": 0.36, "HSE06, relaxed": 0.75}, "that_level_with_each_form_at_−1_eV": {"searched as H⁻ on metal": {"r²SCAN": 1.07, "HSE06": 0.88, "DD-PBE0": 0.56, "HISS": 0.39, "HSE06, relaxed": 0.83}, "searched as a hydroxyl beside two trapped electrons": {"r²SCAN": 0.99, "HSE06": 0.8, "DD-PBE0": 0.48, "HISS": 0.36, "HSE06, relaxed": 0.75}}, "that_level_with_the_lower_forms_one_hop_away_eV": {"r²SCAN": 1.03, "HSE06": 0.82, "DD-PBE0": 0.51, "HISS": 0.44, "HSE06, relaxed": 0.77}, "stable_charge_at_the_conduction_edge,_before_any_hop": {"r²SCAN": "+1", "HSE06": "+1", "DD-PBE0": "+1", "HISS": "+1", "HSE06, relaxed": "+1"}, "those_methods_agree_on_it": true, "notes": ["In the first form at −1, the film doesn't go back once the defect is undone, but in r²SCAN stays 0.25 eV over where it began.", "In the second form at −1, in r²SCAN, the highest filled level lies over the conduction edge or within 0.3 eV of it, so in a larger cell the band may take its electrons.", "In the second form at −1, the film doesn't go back once the defect is undone, but in r²SCAN stays 1.45 eV over where it began."], "note_on_the_runs": "A run of rough relaxations has up to four, with the time of all and the steps of the longest.", "run_times": ["rough r²SCAN relaxations of a search, in our DFT code, 62 runs (145 to 146 atoms): 54 to 1,325 s each on 4 vCPUs (AMD EPYC, Intel Xeon).", "relaxations with a learned potential, and not DFT, 2 runs (146 atoms): 7 to 8 s each on one shared H100.", "r²SCAN relaxation and single point, in our DFT code, 6 runs (145 to 146 atoms): 118 to 465 s each on 8 vCPUs (AMD EPYC, Intel Xeon).", "single points in HSE06, DD-PBE0, HISS, with the search for lower states, in our DFT code, 4 runs (145 to 146 atoms): 37 to 51 s each on one H100.", "HSE06 relaxation and single point, in our DFT code, 4 runs (145 to 146 atoms): 23 to 31 s each on one H100.", "r²SCAN force constants by finite differences, in our DFT code, 3 runs (146 atoms): 339 to 771 s each on 8 vCPUs (Intel Xeon).", "the molecule H₂ in each method, in our DFT code (2 atoms): 128 s on 8 vCPUs (AMD EPYC).", "single points in r²SCAN, HSE06, DD-PBE0, HISS, with the search for lower states, in our DFT code (145 atoms): 105 s on one H100.", "single points in HSE06, with the search for lower states, in our DFT code (145 atoms): 34 s on one H100."]}